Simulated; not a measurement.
{"step": "MoO2(acac)2* → MoO2(CH3C(O)CHC(CH2)O)(acac)* + H*", "covered_by": "CH3*, 9 in the cell, or 5.4 a nm²", "abbreviations": {"acac": "acetylacetonate, C5H7O2"}, "face": "Mo(321)", "about": "Part of a network of reactions for the thermal atomic layer deposition of Mo on itself. The slab was cut from the crystal at rev-vdW-DF2's lattice (a = 3.149 Å), and is 8.2 Å thick, with its lowest 45% of atoms held. It has narrow (110) terraces, between close-packed steps. In rev-vdW-DF2's tests of this slab with Cl, CO and an adatom, a finer k-mesh than the energies' moved an energy of adsorption by up to 0.02 eV (0.9%), a wider cell (where the site was the same) by 0.010 eV (0.5%), and more held layers by 0.007 eV (0.4%), where the percentages are of those energies' mean size.", "method": "Plane-wave PAW DFT in our DFT code. rev-vdW-DF2 made the structures and vibrations, from starts that learned potentials proposed, and r²SCAN+rVV10, optB88-vdW and RPBE are single points on those structures. optB88-vdW is close kin to rev-vdW-DF2, so their agreement shows little. RPBE has no dispersion, so it binds large fragments too weakly, to the slab and to each other. A star marks what is adsorbed. Energies are electronic, with no zero-point energy unless they say so. PET-MAD ran with D3 dispersion. The slab is Mo99, with its lowest 45 atoms held, in a cell of 1.67 nm² by 27.5 Å, with a dipole correction. Its k-mesh is 2×2 shifted for structures and 2×2 shifted for energies, which are extrapolated from a Gaussian smearing of 0.2 eV. Each energy had a search for lower electronic states. rev-vdW-DF2's also tested for a magnet, and the other methods have spin only where it found one. In a bond or a structure the slab's atoms are marked (s) and the layer's (l), and z is from the slab's highest atom under the layer alone. Atoms count as bonded within 1.22 times the sum of their covalent radii plus 0.1 Å, and hollows of different stacking aren't told apart. Wavenumbers are with the slab held still, so by the reduced mass the stretch of a bond to one of its atoms is too low, by up to about half where that atom is much the lighter. The layer is held still too, so the stretch of a heavy atom's bond to one of its light atoms can be several times too low. The layer's copies are spectators, and whatever the equation names is added to them. Every structure has that same count, which stay whole on the slab but are arranged anew, and its energy is taken against the layer alone, as its own search arranged it, which needn't be the lowest way. What is added can squeeze the spectators into the rest of a small cell, which can cost more than on a wide face at this coverage. Only a metal atom that is added, bare or in a complex, may bond to spectators, and not if one of its ligands is their like. Any other bond to one counts as another species, and so as another step. Whether such a layer would form, or last at a process's temperature, isn't tested here. Each reactant and product is at its lowest found, in a cell of its own with the whole layer. But MoO2(acac)2* was sought by landing the free molecule, so a lower form may lie behind a barrier. A path may pass through such a form, and the values still count from the given one.", "the_layer_alone_in_rev-vdW-DF2": {"copies_by_their_bonds": {"C to 2 Mo": 5, "C to 3 Mo": 3, "C to 3 Mo; H to 1 Mo": 1}}, "search": "The learned potential PET-MAD began 18 scans and 40 guesses with the bonds half made, tried tops in 64 further arrangements of the spectators, and refined the lowest. A further search put DFT's top on the clean face among the spectators. Another search began from a low pose of MoO2(acac)2* that DFT had relaxed. DFT tried only the lowest few paths, and a lower one may exist. Moves between sites, of the spectators too, are taken to be faster than the step.", "known_errors": ["Against 15 barriers of small molecules on Ru, Rh, Ir and NiAl, derived from measurements (three are those of functionals that match molecular beams, one of them RPBE), the mean absolute error was 0.41 eV (46% of the mean size) in rev-vdW-DF2, 0.50 (55%) in r²SCAN+rVV10, 0.35 (39%) in optB88-vdW and 0.16 (18%) in RPBE. On average rev-vdW-DF2 put the 7 from the gas 0.56 eV (77%) too low, the 5 splittings on the surface 0.29 eV (31%) too low and the 3 recombinations 0.28 eV (22%) too high. In rev-vdW-DF2, 29 differences between them of over 0.2 eV (0.87 on average) were 58% off, and 86% had the right sign. So rev-vdW-DF2 missed our pass mark (0.2 eV and 25%, with differences under 50% off and 85% right in sign). RPBE met it. Trends between faces are barely tested. No measured case had a halogen, a precursor or a large ligand, or was on Mo or a silicide.", "In all 26 whole reactions that were checked against tabulated enthalpies (of metal halides, carbonyls and RuO₄), all four methods put the way from the gaseous precursor to the film too far uphill, by a mean 1.6 to 1.9 eV a molecule (47% to 57% of the mean size). Their spread doesn't show this error, and how it's shared among the steps is unknown.", "That check is of clean faces. Among spectators only two values were checked, water's binding among O on Ru and CO's barrier to burning among O on Rh (with 0.44 of a layer, against the measured 0.5), and the mean absolute error was 0.18 eV (20% of the mean size) in rev-vdW-DF2, 0.33 (37%) in r²SCAN+rVV10, 0.18 (21%) in optB88-vdW and 0.27 (30%) in RPBE. These are too few for a pass.", "A lower arrangement may exist. A fragment that is no step's reactant has seldom had such a start.", "Of 161 random states and tops on covered faces, a search twice as long from another seed found one lower by over 0.1 eV for 29 (18%), by 1.12 eV at most, and only a higher one for 25. It found one for 1 of the 2 that had none.", "In 14 random cases with no spin in the narrower cells, VASP's r²SCAN+rVV10 gave the saddles' heights over their two ends within 0.008 eV of this program's on average (1.0% of their mean size), and 0.04 eV at worst."], "outcome": "The top is a saddle that was converged on DFT's forces, with a negative curvature along its mode. DFT relaxations from its two sides gave the structures before and after it. Those could stop at 0.05 eV/Å, so either may be a shelf and no true minimum.", "top_above_the_reactants_eV": {"covered": {"rev-vdW-DF2": 0.62, "r²SCAN+rVV10": 0.68, "optB88-vdW": 0.7, "RPBE": 0.7, "range": "0.08 eV, 12% of their mean size (0.08 eV without RPBE)"}, "clean": {"rev-vdW-DF2": 0.59, "r²SCAN+rVV10": 0.5, "optB88-vdW": 0.62, "RPBE": 0.42}}, "top_above_the_free_molecule_eV": {"covered": {"rev-vdW-DF2": -4.19, "r²SCAN+rVV10": -4.81, "optB88-vdW": -4.13, "RPBE": 0.65, "range": "5.46 eV, 158% of their mean size (0.68 eV without RPBE)", "signs": "differ, but only by RPBE's"}, "clean": {"rev-vdW-DF2": -6.58, "r²SCAN+rVV10": -7.5, "optB88-vdW": -6.35, "RPBE": -3.12}}, "rise_of_the_top_from_the_clean_face_eV": {"rev-vdW-DF2": 2.39, "r²SCAN+rVV10": 2.69, "optB88-vdW": 2.22, "RPBE": 3.77, "range": "1.55 eV, 56% of their mean size (0.47 eV without RPBE)", "signs": "agree"}, "entrance": "PET-MAD pressed the molecule through the layer onto the slab and lifted it off in several ways, and DFT relaxed only the highest point of the lowest one or two, with the height of its centre held and springs that keep its bonds from stretching far, which can raise it. A point whose layer then moved by over 0.8 Å is passed over, so the easiest way in may be lower. It lay 3.8 Å from the slab, and at -0.49 eV against the free molecule in rev-vdW-DF2. So no clear barrier over the gas was seen, but the potential may hide one further in.", "rates": {"about": "By transition-state theory, at kT/h over the highest in free energy of the top and the two sides, with no tunnelling, diffusion or count of equivalent paths. Where two fragments meet, a constant is per site, and is to be multiplied by both coverages. The adsorbate's atoms vibrate harmonically on a rigid slab, with imaginary modes and those under 50 cm⁻¹ raised to that, which understates the entropy of what is loosely bound. They leave out the layer's own vibrations and the entropy of its arrangements. The products apart have no energy here, so no rise to them is counted.", "°C": [200, 300, 400], "forward": {"rev-vdW-DF2_zero_point_change_to_the_top_eV": -0.17, "rev-vdW-DF2_prefactor_over_the_top_at_300_°C_per_s": "3.5e+13", "log10_rate_constant_per_s": {"rev-vdW-DF2": [8.6, 9.5, 10.2], "r²SCAN+rVV10": [8.0, 9.1, 9.8], "optB88-vdW": [7.8, 8.9, 9.7], "RPBE": [7.8, 8.9, 9.7], "range": [0.8, 0.6, 0.5], "range_without_RPBE": [0.8, 0.6, 0.5]}}, "from_the_gas": {"about": "Of an ideal gas that is trapped at every collision, and then either leaves or takes this step, on 15 sites a nm². It assumes a free way to where the path begins, which may be a ready hole in the layer, so the real chance may be orders of magnitude lower.", "collisions_per_site_and_s_at_10_Pa": [4500.0, 4100.0, 3700.0], "log10_chance_per_collision_if_the_way_in_is_free": {"rev-vdW-DF2": [0.0, 0.0, 0.0], "r²SCAN+rVV10": [0.0, 0.0, 0.0], "optB88-vdW": [0.0, 0.0, 0.0], "RPBE": [-14.1, -13.3, -12.6], "range": [14.1, 13.3, 12.6], "range_without_RPBE": [0.0, 0.0, 0.0]}}}, "in_rev-vdW-DF2": {"apart": {"MoO2(acac)2*": "Mo to 6 Mo; O to 2 Mo (×3); C to 1 Mo (×2); C to 3 Mo; H to 1 Mo; O to 3 Mo"}, "along_the_path": {"before": {"eV_against_the_top_on_the_structures_mesh": -0.62, "parting_C16–H19_Å": 1.11, "bonded": "Mo to 6 Mo; O to 2 Mo (×3); C to 1 Mo (×2); C to 3 Mo; H to 1 Mo; O to 3 Mo"}, "top": {"eV_against_the_top_on_the_structures_mesh": 0.0, "parting_C16–H19_Å": 1.54, "bonded": "Mo to 6 Mo; O to 2 Mo (×3); C to 1 Mo (×3); H to 2 Mo; C to 3 Mo; H to 1 Mo; O to 3 Mo"}, "after": {"eV_against_the_top_on_the_structures_mesh": -1.17, "parting_C16–H19_Å": 3.04, "bonded": "Mo to 6 Mo; O to 2 Mo (×3); C to 2 Mo; H to 2 Mo; C to 1 Mo (×2); C to 3 Mo; H to 1 Mo; O to 3 Mo"}}, "at_the_top": {"bonds_to_the_slab_Å": {"Mo1–Mo(s)": [2.65, 2.68, 2.7, 2.95, 3.05, 3.18], "O15–Mo(s)": [2.16, 2.2], "C16–Mo(s)": [2.52], "H19–Mo(s)": [1.82, 2.15], "C20–Mo(s)": [2.33], "C22–Mo(s)": [2.42, 2.51, 2.58], "H23–Mo(s)": [2.0], "C24–Mo(s)": [2.27], "O29–Mo(s)": [2.03, 2.12], "O30–Mo(s)": [2.0, 2.03], "O31–Mo(s)": [2.04, 2.18, 2.23]}, "own_bonds_Å": {"C2–C6": 1.5, "Mo1–O7": 2.14, "C6–O7": 1.27, "C6–C8": 1.42, "C8–C10": 1.39, "C10–C11": 1.5, "C10–O15": 1.32, "C16–C20": 1.48, "Mo1–O21": 2.07, "C20–O21": 1.34, "C20–C22": 1.52, "C22–C24": 1.55, "C24–C25": 1.52, "C24–O29": 1.39, "Mo1–O30": 2.08, "Mo1–O31": 2.06}, "bader_charge_e": -3.55, "bader_charges_e": {"Mo1": 1.24, "C2": 0.0, "C6": 0.81, "O7": -1.14, "C8": -0.03, "C10": 0.65, "C11": 0.01, "O15": -1.18, "C16": -0.14, "C20": 0.46, "O21": -1.09, "C22": -0.35, "C24": 0.33, "C25": 0.02, "O29": -1.08, "O30": -1.04, "O31": -1.1}, "work_function_eV": {"the_layer_alone": 3.74, "with_it": 3.59}, "wavenumbers_cm-1": "1038i 82i 45 81 94 103 109 119 126 143 148 154 162 182 186 206 222 235 244 265 275 286 294 303 333 346 358 364 379 410 431 434 471 489 495 508 516 535 546 546 569 609 638 644 748 766 796 798 904 912 929 975 989 994 994 1002 1006 1028 1069 1074 1095 1118 1168 1228 1235 1333 1336 1339 1352 1353 1396 1398 1411 1423 1427 1429 1437 1469 1533 1714 2525 2905 2935 2943 2949 2993 2995 3003 3044 3046 3058 3084 3102", "to_the_nearest_spectators_Å": ["H14–H(l) 1.87", "H17–H(l) 1.95", "H27–H(l) 2.08"], "structure_Å": "Mo1 0.00 0.00 0.73; C2 -0.05 -0.03 4.67; H3 -0.18 1.04 4.88; H4 -1.00 -0.37 4.22; H5 0.14 -0.58 5.59; C6 1.03 -0.21 3.64; O7 0.95 0.51 2.58; C8 2.08 -1.12 3.87; H9 2.13 -1.56 4.87; C10 3.14 -1.44 3.03; C11 4.30 -2.21 3.61; H12 4.74 -1.66 4.45; H13 3.95 -3.18 4.00; H14 5.06 -2.39 2.86; O15 3.19 -1.14 1.74; C16 -4.04 0.64 2.11; H17 -3.63 1.39 2.80; H18 -4.76 0.00 2.64; H19 -5.31 1.08 1.37; C20 -2.99 -0.12 1.40; O21 -1.74 -0.03 1.86; C22 -3.44 -1.40 0.69; H23 -4.56 -1.36 0.86; C24 -3.14 -2.70 1.45; C25 -3.61 -2.66 2.90; H26 -4.69 -2.51 2.99; H27 -3.33 -3.59 3.42; H28 -3.09 -1.83 3.42; O29 -1.87 -3.28 1.44; O30 0.44 -1.93 1.38; O31 1.24 1.55 0.17; Mo(s) 1.87 0.33 -1.53; Mo(s) -0.57 -1.04 -1.64; Mo(s) -2.58 0.52 -0.81; Mo(s) -0.39 2.04 -0.96; Mo(s) -0.46 -3.06 -0.01; Mo(s) 1.95 -1.74 0.02; Mo(s) 4.45 -0.53 0.10; Mo(s) -4.47 2.06 0.08; Mo(s) -6.90 0.92 -0.07; Mo(s) -2.98 -2.39 -1.57; Mo(s) -5.07 -0.74 -0.97; Mo(s) -2.93 -4.48 0.05; Mo(s) 2.04 3.39 -0.80; H(l) 6.21 -3.31 1.70; H(l) -3.47 3.32 2.62; H(l) -4.45 -5.14 2.61"}}, "notes": ["MoO2(acac)2* is bound differently on the clean face (Mo to 6 Mo; O to 2 Mo (×3); C to 1 Mo; C to 3 Mo; H to 1 Mo; C to 2 Mo; O to 3 Mo), so the two faces' values are of unlike states.", "The two faces' tops are bound in unlike ways, so their difference includes a change of path."], "doubts": ["Some of these results are doubtful; see the notes after them."], "notes_on_the_results": {"doubts": ["In rev-vdW-DF2 1 of 5 starts of MoO2(acac)2* on the clean face didn't stay as they were. The lowest of those became MoO(acac)2* + O*, 1.25 eV above the given state, which may be short-lived.", "The top has a second imaginary mode, of 82i cm⁻¹, so a lower structure may lie near."]}, "run_times": ["a search for a fragment's layers with the learned potential PET-MAD (207 atoms): 4,960 s on 16 vCPUs (AMD EPYC).", "anneals by molecular dynamics, and relaxations with a learned potential, and not DFT (135 atoms): 32 s on one shared H100.", "relaxations with a learned potential, and not DFT (135 atoms): 1 s on one shared H100.", "rev-vdW-DF2 relaxation of a slab in our DFT code, 5 runs (135 atoms): 162 to 739 s each on 16 vCPUs (AMD EPYC, Intel Xeon).", "rev-vdW-DF2 single point on a slab in our DFT code, with a search for lower electronic states, 4 runs (135 to 166 atoms): 81 to 1,655 s each on 16 vCPUs (AMD EPYC, Intel Xeon).", "a search for a fragment's poses with the learned potential PET-MAD (130 atoms): 2,681 s on 16 vCPUs (Intel Xeon).", "a search for a step's saddles with the learned potential PET-MAD, 4 runs (130 to 166 atoms): 1,029 to 3,971 s each on 16 vCPUs (AMD EPYC, Intel Xeon).", "a search for a fragment's poses among spectators with the learned potential PET-MAD (166 atoms): 2,502 s on 16 vCPUs (AMD EPYC).", "rev-vdW-DF2 search for a saddle and its ends in our DFT code, with the learned potential PET-MAD choosing the steps, 2 runs (166 atoms): 3,681 to 4,579 s each on 16 vCPUs (Intel Xeon).", "r²SCAN+rVV10 single point on a slab in our DFT code, with a search for lower electronic states, 2 runs (135 to 166 atoms): 378 to 555 s each on 16 vCPUs (Intel Xeon).", "optB88-vdW single point on a slab in our DFT code, with a search for lower electronic states, 2 runs (135 to 166 atoms): 119 to 257 s each on 16 vCPUs (AMD EPYC, Intel Xeon).", "RPBE single point on a slab in our DFT code, with a search for lower electronic states, 2 runs (135 to 166 atoms): 73 to 133 s each on 16 vCPUs (AMD EPYC, Intel Xeon).", "rev-vdW-DF2 force constants of an adsorbate by finite differences in our DFT code, 6 runs (166 atoms): 1,859 to 2,620 s each on 16 vCPUs (Intel Xeon)."]}